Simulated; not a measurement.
{"formula": "Mg2CdSeS2", "space_group": "Cmc2_1", "property": "point defect", "of": {"defect": "S on Se's site"}, "method": {"name": "DD-RSH-CAM supercell at one k-point, with the atoms held where r²SCAN+rVV10 left them after a search in PBEsol, and corrected for its size", "program": "VASP 6.6.1, with our DFT code for the band gap and the permittivities, and pydefect 0.10.1 for the correction", "known_error": "This sort of defect wasn't checked systematically, but donors' levels deeper than 0.1 eV were 0.4 eV from measured ones on average, and anion vacancies' 0.2 eV."}, "notes": ["Charges from +4 to −2 were calculated, in a supercell of 48 atoms whose images lie 9.7 Å apart. There, at one mean-value k-point, away from Γ, VASP relaxed 22 defect structures with PBEsol, and then, with r²SCAN+rVV10, the best at each charge that the defect held. A relaxation stops, often at its first step in the second functional, once it is predicted to gain under 4 meV more in the first or 8 meV in the second, and that gain is counted. One that runs out of steps may have up to 50 meV left. The size correction (after Kumagai and Oba) uses a static permittivity of 7.0 to 7.7 by axis.", "An electron that might trap itself beside it wasn't sought. Only the nearest neighbours are listed, so longer bonds may be left out.", "The remaining notes are on the crystal's structure and ground state.", "The gap in r²SCAN+rVV10 is typically 20 to 30% too narrow, by our tests."], "caution": "Some of these results are doubtful; see the notes after them.", "structure": {"cell": {"a": 12.379, "b": 7.112, "c": 6.644}, "sites": [["Mg", "8b", 0.1739, 0.1601, 0], ["Cd", "4a", 0, 0.3201, 0.4829], ["Se", "4a", 0, 0.3205, 0.8823], ["S", "8b", 0.1735, 0.1604, 0.3684]], "relaxed_in": "r²SCAN+rVV10", "starting_structure": "a calculated one from the Alexandria database"}, "values": {"host_band_gap_eV": 4.28, "stable_charges": null, "transition_levels": [{"charges": "+2/+1", "above_valence_band_eV": null, "below_conduction_band_eV": null}, {"charges": "+1/0", "above_valence_band_eV": null, "below_conduction_band_eV": null}]}, "ground_state": {"method": "r²SCAN+rVV10", "program": "our DFT code", "energy_above_hull_meV_per_atom": 59, "magnetic_order": "none"}, "notes_on_the_results": {"notes": ["VASP then ran DD-RSH-CAM on three of the defect's structures and on the perfect cell, with the atoms held. Those are the states that were stable in r²SCAN or might become so, and the hybrid hasn't tested any other charge. The valence-band top is the perfect cell's highest level, moved by r²SCAN's step from its k-point to the true top, and the gap of 4.3 eV is DD-RSH-CAM's by our DFT code. DD-RSH-CAM's share of exact exchange falls from 100% at short range to 22% at long range, which is the inverse of the crystal's electronic permittivity, and is half way between at 0.4 Å.", "The study in r²SCAN has these doubts. A hole traps itself beside it by 0.27 eV, and in the perfect crystal by 0.27 eV, so the defect hardly binds it, and the energy and levels at a charge of +1 aren't counted. The hybrid ran only on its structures, so a level beside a charge of +1 isn't settled here either.", "As the Fermi level rises through the gap, the defect's charge seems to go from +2 to +1, then 0. (+2/+1) isn't settled, and came out 0.28 eV above the valence-band top and 4.00 eV below the conduction-band bottom. (+1/0) isn't settled, and came out 0.32 eV above the valence-band top and 3.96 eV below the conduction-band bottom. No negative state was found to be stable in the gap.", "Counting from the valence-band top, the study from r²SCAN+rVV10's energies, in HSE06's gap of 3.4 eV, has (+1/0) at 0.27 eV. That puts (+1/0) 3.17 eV below HSE06's conduction-band bottom. That study's energy at a charge of +1 isn't plain r²SCAN's, whose self-interaction tends to spread a carrier. The trapped hole's energy is taken from its orbital, as calculated in the same structure without that carrier. Not all of that study's levels are settled.", "At a charge of 0, it has 2 Mg at 2.46 Å and 2 Cd at 2.57 Å, where Se had 2 Mg at 2.56 Å and 2 Cd at 2.65 Å. At a charge of +1, with one unpaired electron and 79% of the atoms' spin on one Se, it has 2 Mg at 2.47 Å and 2 Cd at 2.49 to 2.61 Å, where Se had 2 Mg at 2.56 Å and 2 Cd at 2.65 Å, and one Cd atom has moved 0.7 Å off its site. At a charge of +2, it has 2 Mg at 2.39 Å and 2 Cd at 2.52 Å, where Se had 2 Mg at 2.56 Å and 2 Cd at 2.65 Å, and lies 0.3 Å off the site, and 2 S atoms have moved 1.1 to 1.2 Å towards the defect's site, and two S have formed a bond of 2.14 Å.", "That near the valence-band top, and at so high a charge, (+2/+1) may not lie in the gap at all, given the error of the correction for the cell's size."]}, "run_times": {"this_property": ["Our DFT code, r²SCAN DFPT permittivity and Born charges with their ground state (12 atoms, 72 k-points, further k-points of its own for the field's response): 50 s on 16 vCPUs (Intel Xeon).", "Our DFT code, RPA@r²SCAN dielectric matrix at one q-point with its ground state (12 atoms, 4 k-points, 1,220 empty bands, 150 eV screening cutoff): 23 s on 16 vCPUs (AMD EPYC).", "Our DFT code, DD-RSH-CAM single point (12 atoms, 36 k-points): 39 s on 16 vCPUs (Intel Xeon 6975P-C).", "Our DFT code, DD-RSH-CAM's screened stand-in single point with band energies (12 atoms, 36 k-points, bands at 1 k-point): 80 s on 16 vCPUs (Intel Xeon).", "Our DFT code, r²SCAN single point, 2 runs (12 atoms): 8 s (36 k-points) and 43 s (128 k-points) on 4 vCPUs.", "Our DFT code, r²SCAN single point with band energies, 3 runs (12 atoms): from 18 s (36 k-points, bands at 4 k-points) to 36 s (36 k-points, bands at 63 k-points) on 4 vCPUs (Intel Xeon), summing to 77 s.", "Our DFT code, HSE06 single point with band energies (12 atoms, 36 k-points, bands at 1 k-point): 70 s on 16 vCPUs (Intel Xeon).", "Our DFT code, r²SCAN DFPT Γ-point phonons, permittivity and Born charges with their ground state (12 atoms, 72 k-points, further k-points of its own for the field's response): 35 s on 16 vCPUs (AMD EPYC).", "pydefect, finite-size charge corrections, 29 runs: 2 to 3 s each on 4 vCPUs, summing to 69 s.", "Its runs, timed or not, include those on the perfect crystal, and the semilocal search for the defect's structures."]}}